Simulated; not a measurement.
{"material": "amorphous Sn₅₅Zn₃₀In₁₅ oxide", "family": "amorphous oxide semiconductors", "design": {"base": "Sn", "second": "In", "second_percent": 15, "third": "Zn", "third_percent": 30, "fourth": null, "fourth_percent": 0}, "nominal_atomic_percent": {"In": 5.71, "O": 61.9, "Sn": 20.95, "Zn": 11.43}, "method": "One cell of this glass, which learned potentials quenched from the melt and DFT then relaxed. One cell's values scatter about the glass's. Springs kept the hot anions from pairing. So fast a quench leaves more disorder than a real glass has, and the composition may really crystallise or unmix. VASP then calculated the cells in r²SCAN+rVV10 at one k-point, without spin. A cell counts as relaxed if no force is over 0.15 eV/Å. A learned potential proposes how the ions follow a strain or a field, and directions in which it slides are pinned. That can leave one cell's modulus a fifth too high. The moduli are Voigt's averages, an upper bound. Neighbours are counted within 1.32 times the cation's usual distance to its three nearest anions, and their means are over the cations. The mean bond length averages each kind of bond's median. The formation energy is from the elements' crystals and molecules, whose runs had their own cutoff and k-meshes, with no correction. The electrons' responses are plain r²SCAN's. ε∞ is from our DFT code, by perturbation theory on a 3×3×3 mesh, with the cells as VASP had relaxed them. The ions' part of κ is VASP's, with Born charges from a finite field at one k-point. The spectrum is VASP's, of independent electrons on a 3×3×3 mesh, with the empty bands raised by HSE06's shift. Tauc's line is fitted where α is 30,000 to 200,000 per cm, and no gap is given where it ends well below the cells' lowest transitions. The index is at 633 nm, from our DFT code's ε∞, with that spectrum's dispersion.", "check_against_measurements": {"summary": "Against measurements on dense films and bulk glasses of oxides and oxynitrides, this method's mean error, and its root-mean-square error in a change, were: density 1% low and 5% (45 cases); Young's modulus 18% low and 21% (29 cases); index 1% high and 3% (34 cases); dielectric constant κ 3% low and 37% (76 cases); Tauc gap 13% low and 23% (31 cases, and 1 with no value). Over amorphous materials of all sorts, they were 1% high and 2% for 50 bond lengths, and 1% high and 13% for 53 coordination numbers. No formation energy or thermal conductivity was compared. Those cases had ε∞ from VASP's finite field at one k-point, so the index and κ with our DFT code's ε∞ haven't been compared with measurements.", "properties": {"density": {"bar": "met", "least_change_taken_as_resolved": "12%"}, "Young's modulus": {"bar": "missed, with an error in a change of 21% (23% among films), against a bar of 11% and 64% for predicting no change", "least_change_taken_as_resolved": "26%"}, "refractive index": {"bar": "missed, with an error in a change of 4.1% among films, against a bar of 3.5% and 19% for predicting no change", "least_change_taken_as_resolved": "7%"}, "dielectric constant κ": {"bar": "missed, with an error in a change of 37% (45% among films), against a bar of 15% and 90% for predicting no change", "least_change_taken_as_resolved": "57%"}, "mean bond length": {"bar": "missed, with an error in a change of 2.7% among films, against a bar of 2% and 22% for predicting no change", "least_change_taken_as_resolved": "4%"}, "mean coordination number": {"bar": "missed, with an error in a change of 13% (15% among films), against a bar of 10% and 69% for predicting no change", "least_change_taken_as_resolved": "17%"}}}, "atoms_in_the_cell": {"In": 6, "O": 62, "Sn": 21, "Zn": 11}, "density_g_per_cm3": 6.325, "youngs_modulus_gpa": 98.599, "mean_coordination": 5.316, "mean_bond_length_angstrom": 2.054, "formation_energy_ev_per_atom": -1.712, "static_dielectric_constant": 16.699, "refractive_index": 2.121, "bulk_modulus_gpa": 97.825, "shear_modulus_gpa": 37.011, "electronic_dielectric_constant": 4.25, "hse06_gap_between_levels_at_gamma_ev": 2.15, "failures": [], "structure_from_the_learned_potential": {"cubic_cell_side_angstrom": 10.887, "positions_angstrom": {"In": [[8.979, 10.674, 6.283], [10.047, 3.284, 6.085], [3.815, 0.839, 5.162], [10.19, 7.461, 0.313], [8.086, 0.442, 0.888], [10.302, 9.563, 3.161]], "O": [[3.969, 5.763, 9.517], [4.923, 6.925, 4.162], [4.067, 9.838, 0.022], [8.979, 0.746, 9.882], [1.99, 0.14, 1.096], [8.01, 2.815, 0.393], [6.998, 5.261, 8.8], [8.421, 6.211, 0.551], [8.049, 9.672, 7.807], [1.842, 3.775, 8.807], [1.379, 2.382, 2.934], [3.664, 2.882, 4.608], [6.248, 7.784, 9.448], [10.787, 10.053, 7.085], [0.792, 5.995, 0.586], [7.741, 6.559, 3.683], [9.888, 0.39, 1.947], [6.92, 2.236, 8.496], [10.233, 5.53, 6.558], [3.035, 9.976, 6.209], [5.969, 1.122, 5.071], [0.891, 8.421, 1.809], [8.573, 1.69, 5.794], [3.242, 7.59, 1.392], [6.312, 9.011, 2.473], [4.34, 2.065, 1.943], [8.414, 9.761, 4.462], [6.524, 3.792, 2.89], [10.621, 9.375, 10.349], [4.458, 3.718, 7.656], [1.012, 3.933, 5.321], [10.544, 2.1, 7.838], [4.412, 7.879, 7.249], [9.939, 7.29, 9.024], [1.859, 10.524, 8.844], [2.529, 1.793, 6.809], [6.502, 4.045, 5.482], [0.398, 5.838, 3.552], [6.064, 9.126, 5.66], [7.748, 7.044, 6.832], [9.796, 4.387, 9.675], [6.027, 0.948, 0.193], [10.512, 7.998, 5.005], [3.084, 5.257, 3.041], [5.434, 4.012, 10.783], [8.538, 3.891, 7.488], [4.342, 10.059, 3.923], [0.637, 10.682, 4.339], [2.12, 8.046, 9.599], [2.243, 7.805, 4.555], [2.577, 3.768, 0.565], [5.386, 10.155, 8.461], [5.867, 6.613, 1.243], [1.372, 7.806, 7.073], [7.673, 9.366, 0.211], [2.618, 5.656, 6.498], [10.555, 3.519, 1.386], [9.314, 8.249, 2.032], [0.593, 2.061, 10.36], [3.642, 1.734, 9.581], [7.163, 1.097, 2.745], [9.178, 3.551, 4.141]], "Sn": [[0.525, 8.832, 8.606], [6.455, 3.833, 7.423], [6.417, 8.515, 7.562], [8.933, 5.87, 8.059], [2.811, 3.707, 6.26], [6.163, 2.679, 1.266], [4.159, 8.371, 5.263], [5.828, 6.022, 10.253], [3.714, 3.76, 9.69], [0.519, 1.456, 1.389], [1.156, 9.316, 5.622], [8.909, 2.548, 9.148], [1.527, 1.593, 8.58], [0.881, 6.269, 5.511], [2.269, 9.113, 0.446], [7.548, 7.492, 1.93], [1.789, 6.624, 2.355], [6.447, 10.322, 3.989], [0.743, 4.166, 10.608], [3.068, 3.38, 2.656], [7.402, 2.544, 4.322]], "Zn": [[4.752, 7.782, 2.445], [5.841, 9.403, 10.53], [8.59, 7.543, 5.09], [0.002, 3.917, 3.332], [6.203, 5.471, 4.115], [3.029, 6.786, 8.133], [5.596, 1.036, 9.136], [8.87, 4.427, 0.927], [8.791, 9.72, 9.545], [3.54, 9.771, 8.235], [3.815, 0.799, 0.529]]}}, "structure_relaxed_by_dft": {"cubic_cell_side_angstrom": 10.87, "positions_angstrom": {"In": [[8.978, 10.682, 6.296], [10.01, 3.277, 6.076], [3.765, 0.826, 5.106], [10.181, 7.46, 0.334], [8.074, 0.389, 0.899], [10.284, 9.563, 3.178]], "O": [[3.958, 5.751, 9.52], [4.919, 6.94, 4.108], [4.053, 9.82, 0.018], [8.979, 0.726, 9.884], [1.987, 0.15, 1.096], [8.003, 2.817, 0.366], [6.985, 5.237, 8.812], [8.412, 6.213, 0.553], [8.046, 9.633, 7.783], [1.834, 3.783, 8.789], [1.391, 2.376, 2.93], [3.651, 2.879, 4.592], [6.211, 7.755, 9.426], [10.778, 10.031, 7.08], [0.801, 5.997, 0.61], [7.738, 6.55, 3.699], [9.87, 0.401, 1.967], [6.909, 2.219, 8.476], [10.223, 5.532, 6.572], [3.037, 9.95, 6.19], [5.923, 1.138, 5.047], [0.894, 8.435, 1.841], [8.517, 1.699, 5.806], [3.237, 7.588, 1.375], [6.345, 9.037, 2.459], [4.347, 2.052, 1.944], [8.411, 9.769, 4.472], [6.512, 3.797, 2.872], [10.637, 9.365, 10.346], [4.451, 3.716, 7.645], [0.998, 3.913, 5.331], [10.508, 2.066, 7.818], [4.416, 7.836, 7.217], [9.94, 7.28, 9.019], [1.856, 10.5, 8.83], [2.521, 1.776, 6.795], [6.479, 4.051, 5.468], [0.403, 5.829, 3.558], [6.059, 9.11, 5.64], [7.727, 7.018, 6.839], [9.784, 4.387, 9.661], [6.029, 0.924, 0.19], [10.495, 7.996, 4.997], [3.087, 5.254, 3.037], [5.422, 3.993, 10.784], [8.524, 3.89, 7.478], [4.329, 10.03, 3.883], [0.678, 10.683, 4.338], [2.136, 8.033, 9.572], [2.24, 7.781, 4.52], [2.571, 3.753, 0.566], [5.383, 10.129, 8.438], [5.851, 6.619, 1.26], [1.379, 7.78, 7.055], [7.664, 9.32, 0.187], [2.629, 5.645, 6.469], [10.538, 3.516, 1.383], [9.293, 8.273, 2.027], [0.58, 2.066, 10.338], [3.63, 1.727, 9.563], [7.164, 1.106, 2.741], [9.158, 3.541, 4.126]], "Sn": [[0.531, 8.802, 8.592], [6.447, 3.828, 7.413], [6.401, 8.493, 7.548], [8.918, 5.859, 8.066], [2.804, 3.69, 6.25], [6.171, 2.655, 1.264], [4.152, 8.351, 5.245], [5.817, 6.006, 10.265], [3.708, 3.75, 9.678], [0.515, 1.464, 1.386], [1.157, 9.294, 5.613], [8.888, 2.534, 9.154], [1.512, 1.58, 8.565], [0.876, 6.254, 5.512], [2.248, 9.111, 0.439], [7.543, 7.472, 1.949], [1.805, 6.651, 2.395], [6.444, 10.321, 3.994], [0.742, 4.177, 10.595], [3.077, 3.38, 2.64], [7.378, 2.554, 4.312]], "Zn": [[4.747, 7.886, 2.405], [5.826, 9.38, 10.505], [8.568, 7.543, 5.107], [0.005, 3.911, 3.33], [6.17, 5.464, 4.083], [3.037, 6.754, 8.12], [5.579, 1.027, 9.118], [8.856, 4.428, 0.919], [8.788, 9.688, 9.516], [3.538, 9.748, 8.226], [3.816, 0.796, 0.528]]}}, "run_times": ["r²SCAN response to a field in our DFT code, 4 runs (100 to 102 atoms): 30 to 31 s each on one H100."]}